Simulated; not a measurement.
{"formula": "NaBaP3O9·3H2O", "space_group": "P-1", "property": "band gap", "method": {"name": "HSE06, without phonons or spin–orbit coupling, but for the values that name the coupling", "program": "dft"}, "notes": ["Coordinates of k are in the reciprocal axes of the conventional cell."], "values": {"band_gap_eV": 7.23, "gap_type": "indirect", "valence_top_at": "zone-boundary point k = (0.5, 0.5, 0)", "conduction_bottom_at": "Γ", "least_direct_gap_eV": 7.27, "least_direct_gap_at": "Γ", "band_gap_with_spin_orbit_eV": 7.23}, "structure": {"cell": {"a": 7.011, "b": 8.984, "c": 9.997, "alpha": 63.15, "beta": 83.9, "gamma": 75.66}, "sites": [["Na", "2i", 0.2077, 0.3706, 0.1281], ["Ba", "2i", 0.0452, 0.2412, 0.8018], ["H", "2i", 0.2107, 0.3336, 0.4665], ["H", "2i", 0.2921, 0.9723, 0.3459], ["H", "2i", 0.2738, 1.0149, 0.1358], ["H", "2i", 0.3258, 0.9124, 0.0387], ["H", "2i", 0.3962, 0.3586, 0.5156], ["H", "2i", 0.4841, 0.036, 0.2701], ["P", "2i", 0.1489, 0.6969, 0.5845], ["P", "2i", 0.2135, 0.7753, 0.8237], ["P", "2i", 0.456, 0.4738, 0.8023], ["O", "2i", 0.0043, 0.4029, 0.3364], ["O", "2i", 0.0675, 0.6907, 0.9335], ["O", "2i", 0.1455, 0.7923, 0.419], ["O", "2i", 0.1527, 0.8259, 0.6546], ["O", "2i", 0.2189, 0.9817, 0.0691], ["O", "2i", 0.2654, 0.927, 0.8206], ["O", "2i", 0.2908, 0.2991, 0.5542], ["O", "2i", 0.3276, 0.577, 0.2077], ["O", "2i", 0.3407, 0.0671, 0.2664], ["O", "2i", 0.3384, 0.3476, 0.9003], ["O", "2i", 0.3666, 0.5712, 0.633], ["O", "2i", 0.4176, 0.6336, 0.8445]], "relaxed_in": "r²SCAN", "starting_structure": "a measured one from the Crystallography Open Database"}, "ground_state": {"method": "r²SCAN", "program": "dft", "energy_above_hull_meV_per_atom": 35, "band_gap_eV": 6.06, "magnetic_order": "none"}, "notes_on_the_results": {"notes": ["Spin–orbit coupling doesn't change the gap in r²SCAN on this structure, and so is taken not to change HSE06's."], "on_the_method": {"known_error": "In our tests on 19 crystals other than halides to which it gave over 6 eV, HSE06 missed the measured gap, mostly an edge of absorption, by 0.65 eV on average, and was usually too narrow."}}, "run_times": {"this_property": ["HSE06 single point with band energies (46 atoms, 12 k-points, bands at 6 k-points): 48 s on 16 vCPUs (AMD EPYC).", "r²SCAN+SOC single point with band energies (46 atoms, 24 k-points, with a search for the band edges over many further k-points): 54 s on 16 vCPUs (AMD EPYC).", "Together these used 27 vCPU-minutes.", "Of these, the runs added for a study of the band edges with spin–orbit coupling (methods run: r²SCAN+SOC) used 14 vCPU-minutes.", "A calculation may also rest on runs that weren't added for it."]}}